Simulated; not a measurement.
{"formula": "FePS3", "space_group": "C2/m", "property": "a first look at the phonon spectrum and its stability", "method": {"name": "harmonic phonons in a learned potential, starting from the crystal as relaxed in r²SCAN+rVV10", "program": "the learned potential PET-OMat", "settings": {"potential": "PET-OMat"}, "run_in": "PET-OMat", "by_quantity": ["highest phonon at Γ without LO–TO splitting: PET-OMat, harmonic, on a structure that the potential relaxed and DFT didn't"], "in_general": "The potential, and not DFT, relaxes the crystal. Force constants come from moving each atom in a supercell. A potential has no electric fields or spins, so the LO–TO splitting is missing. In PET-MAD, 14 of 217 non-magnetic crystals known at room temperature have imaginary modes, and nine in ten of the stable ones' entropies lie within 8% of measured ones (CRC Handbook; Robie and Hemingway, 1995). The potential gives the forces, and no DFT is run. Our own scripts relax the crystal, and find the force constants and frequencies at the calculated wavevectors. phonopy interpolates, and the scripts sum over its modes.", "caveats": ["The potential has no electric fields, so a polar insulator's LO–TO splitting is missing, and the top of its spectrum may be too low. PET-OMat learned no dispersion forces, so the low modes that move whole layers, chains or molecules are unsure."]}, "notes": ["Dispersion: every mode's frequency in cm⁻¹ along three lines from Γ, in the reciprocal axes of the conventional cell, up to the wave that doubles the primitive cell. A point with * is interpolated."], "caution": "Some of these results are doubtful; see the notes after them.", "values": {"has_no_imaginary_phonon_by_a_learned_potential": false, "lowest_optical_phonon_at_Γ_(negative_if_imaginary)_by_a_learned_potential_in_cm⁻¹": -59, "highest_phonon_at_Γ_without_the_LO_shift_by_a_learned_potential_in_cm⁻¹": 550, "lowest_phonon_among_the_waves_that_double_the_cell_(negative_if_imaginary)_by_a_learned_potential_in_cm⁻¹": -58, "most_imaginary_phonon_(negative_or_0_if_there_is_none)_by_a_learned_potential_in_cm⁻¹": -59, "top_of_the_phonon_spectrum_by_a_learned_potential_in_cm⁻¹": 555, "mean_phonon_frequency_by_a_learned_potential_in_cm⁻¹": null, "ratio_of_the_lowest_phonon_gap's_upper_edge_to_its_lower_(1_if_there_is_no_gap)_by_a_learned_potential": null, "zero-point_energy_by_a_learned_potential_in_meV_per_atom": null, "vibrational_entropy_at_298_K_by_a_learned_potential_in_J/(K·mol_of_atoms)": null, "harmonic_heat_capacity_at_298_K_by_a_learned_potential_in_J/(K·mol_of_atoms)": null}, "structure": {"cell": {"a": 5.864, "b": 10.304, "c": 6.692, "beta": 107.13}, "sites": [["Fe", "4g", 0, 0.1762, 0], ["P", "4i", 0.4473, 0, 0.8291], ["S", "4i", 0.2381, 0, 0.2394], ["S", "8j", 0.2467, 0.3336, 0.2481]], "relaxed_in": "r²SCAN+rVV10", "starting_structure": "a measured one from the Crystallography Open Database"}, "notes_on_the_results": {"notes": ["Harmonic phonons in the learned potential PET-OMat, which learned PBE, from moving each atom in a supercell at least 16 Å across. The potential itself relaxed the crystal, to 21.36 Å³ per atom (11% more than in r²SCAN+rVV10, with c 9% longer), and every value here is for that structure, which DFT didn't relax. The potential has no electric fields, so a polar insulator's LO–TO splitting is missing, and the top of its spectrum may be too low. PET-OMat learned no dispersion forces, so the low modes that move whole layers, chains or molecules are unsure. PET-OMat takes no spins as input, and learned mostly from parallel ones.", "Structure as PET-OMat, and not DFT, relaxed it: {\"group\": \"C2/m\", \"cell\": {\"a\": 5.895, \"b\": 10.336, \"c\": 7.283, \"beta\": 105.67}, \"sites\": [[\"Fe\", \"4g\", 0, 0.1746, 0], [\"P\", \"4i\", 0.4504, 0, 0.8433], [\"S\", \"4i\", 0.2356, 0, 0.2234], [\"S\", \"8j\", 0.2414, 0.3333, 0.2283]]} Neighbours: Fe has 6 S (2 at 2.49, 2 at 2.54 and 2 at 2.57 Å) [FeS₆ octahedron, angles 83 to 98°]. P has 3 S (1 at 2.04 and 2 at 2.05 Å) and 1 P at 2.20 Å. S1 has 1 P at 2.04 Å and 2 Fe at 2.57 Å. S2 has 1 P at 2.05 Å and 2 Fe at 2.49 and 2.54 Å. The shortest Fe–Fe distance is 3.33 Å.", "Stability: there are imaginary modes at 8 of the 12 wavevectors that were calculated. The lowest mode is 59i cm⁻¹ at Γ. It has 89% of its kinetic energy on Fe, and moves the atoms mostly along a. Fe moves furthest. So in this potential the crystal would distort at 0 K. A potential can invent such a mode, and only DFT can settle it.", "At Γ the optical modes are at 59i, 68, 93, 115, 118, 126, 138, 139, 154, 164, 192, 203, 203, 210, 230, 233, 234, 251, 252, 255, 354, 421, 524, 533, 537, 544 and 550 cm⁻¹. The whole spectrum's top is 555 cm⁻¹.", "On the zone's boundary, where a wave doubles the cell, the lowest mode at each point is 58i cm⁻¹ at q = (0, 0, 1/2), 58i cm⁻¹ at q = (1, 0, 1/2) ≡ (0, 1, 1/2), 58i cm⁻¹ at q = (1, 0, 0) ≡ (0, 1, 0), 23 cm⁻¹ at q = (1/2, 1/2, 1/2) and 27 cm⁻¹ at q = (1/2, 1/2, 0). Here q is in the reciprocal axes of the conventional cell. After ≡ comes the shortest equivalent wavevector.", "The following don't count as values, since they need every mode to be real. With every imaginary mode, which is 2.1% of all, taken as a real one of the same size, the sums over the zone give a mean frequency of 236 cm⁻¹, a zero-point energy of 43.9 meV per atom, and at 298 K an entropy of 29.6 and a heat capacity of 21.8 J/(K·mol of atoms). The lowest gap in the spectrum runs from 258 to 347 cm⁻¹.", "Along (ζ, 0, 0), ζ = 0: 59i, 0 (×3), 68, 93, 115, 118, 126, 138, 139, 154, 164, 192, 203, 203, 210, 230, 233, 234, 251, 252, 255, 354, 421, 524, 533, 537, 544, 550; ζ = 1/2*: 45, 62, 66, 79, 87, 87, 110, 122, 133, 141, 150, 161, 169, 178, 184, 199, 217, 217, 229, 242, 244, 248, 256, 348, 419, 529, 538, 541, 545, 554; ζ = 1: 58i, 60, 80, 82, 94, 97, 105, 122, 127, 145, 151, 162, 166, 183, 202, 207, 212, 215, 216, 239, 240, 250, 255, 351, 418, 528, 537, 542, 548, 552.", "Along (0, ζ, 0), ζ = 0: as above; ζ = 1/2*: 57i, 28, 54, 70, 94, 97, 108, 118, 124, 139, 154, 161, 176, 177, 186, 205, 207, 222, 231, 241, 245, 248, 257, 353, 419, 527, 534, 540, 548, 548; ζ = 1: 58i, 60, 80, 82, 94, 97, 105, 122, 127, 145, 151, 162, 166, 183, 202, 207, 212, 215, 216, 239, 240, 250, 255, 351, 418, 528, 537, 542, 548, 552.", "Along (0, 0, ζ), ζ = 0: as above; ζ = 1/4*: 59i, 1i, 1, 25, 67, 93, 115, 118, 126, 138, 140, 156, 163, 193, 203 (×2), 210, 228, 230, 233, 251, 253, 255, 354, 422, 524, 533, 537, 544, 550; ζ = 1/2: 58i, 4i, 1i, 35, 67, 94, 115, 118, 127, 138, 141, 159, 162, 193, 202, 203, 210, 223, 230, 233, 252, 253, 255, 354, 422, 524, 533, 537, 544, 550."], "on_the_method": {"caveats": ["Stability: there are imaginary modes at 8 of the 12 wavevectors that were calculated.", "The following don't count as values, since they need every mode to be real. With every imaginary mode, which is 2.1% of all, taken as a real one of the same size, the sums over the zone give a mean frequency of 236 cm⁻¹, a zero-point energy of 43.9 meV per atom, and at 298 K an entropy of 29.6 and a heat capacity of 21.8 J/(K·mol of atoms)."]}}, "run_times": {"this_calculation": ["The learned potential PET-OMat, relaxation, and finite-displacement phonons in a supercell (240 atoms, 60 displacements): 27 s on 4 vCPUs (Intel Xeon).", "phonopy, phonon spectrum and thermal properties from given force constants (10 atoms): 3 s on 4 vCPUs (AMD EPYC).", "phonopy, phonon dispersion from given force constants (10 atoms): 2 s on 4 vCPUs (AMD EPYC).", "Together these used 2.1 vCPU-minutes."]}}